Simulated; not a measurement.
{"formula": "ZnGe(PO4)2", "space_group": "C2/m", "property": "band gap", "method": {"name": "HSE06, without phonons or spin–orbit coupling, but for the values that name the coupling", "program": "dft"}, "notes": ["Coordinates of k are in the reciprocal axes of the conventional cell."], "structure": {"cell": {"a": 7.712, "b": 5.146, "c": 6.493, "beta": 93.41}, "sites": [["Zn", "2a", 0, 0, 0], ["Ge", "2c", 0, 0, 0.5], ["P", "4i", 0.3428, 0, 0.2716], ["O", "4i", 0.2322, 0, 0.4594], ["O", "4i", 0.2429, 0, 0.0668], ["O", "8j", 0.0374, 0.2541, 0.7135]], "relaxed_in": "r²SCAN", "starting_structure": "a calculated one, made by putting other elements into a structure from the Materials Project or the Crystallography Open Database and relaxing it with the learned potential PET-OMat"}, "values": {"band_gap_eV": 5.14, "gap_type": "indirect", "valence_top_at": "zone-boundary point k = (1, 0, 0)", "conduction_bottom_at": "Γ", "least_direct_gap_eV": 5.53, "least_direct_gap_at": "Γ", "band_gap_with_spin_orbit_eV": 5.14}, "ground_state": {"method": "r²SCAN", "program": "dft", "energy_above_hull_meV_per_atom": 23, "band_gap_eV": 3.88, "magnetic_order": "none"}, "notes_on_the_results": {"notes": ["Spin–orbit coupling doesn't change the gap in r²SCAN on this structure, and so is taken not to change HSE06's."], "on_the_method": {"known_error": "In our tests on crystals other than halides to which it gave 4 to 6 eV, HSE06 missed 14 measured band gaps by 0.4 eV on average, nearly always too narrow, and 28 edges of absorption by as much, either way."}}, "run_times": {"this_property": ["HSE06 single point with band energies (12 atoms, 48 k-points, bands at 3 k-points): 11 s on 16 vCPUs (AMD EPYC).", "r²SCAN+SOC single point with band energies (12 atoms, 75 k-points, with a search for the band edges over many further k-points): 11 s on 16 vCPUs (AMD EPYC).", "Together these used 5.9 vCPU-minutes.", "Of these, the runs added for a study of the band edges with spin–orbit coupling (methods run: r²SCAN+SOC) used 2.9 vCPU-minutes.", "A calculation may also rest on runs that weren't added for it."]}}